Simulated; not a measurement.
{"formula": "PdGeSb", "space_group": "P2_1/c", "property": "Mössbauer parameters", "of": {"nucleus": "121Sb"}, "method": {"name": "r²SCAN", "program": "dft", "known_error": "In our tests its isomer shifts missed 16 measured ones by 0.5 mm/s on average, and its quadrupole couplings missed 83 measured ones of various elements, three of them Sb's, by 10% in the median."}, "notes": ["The parameters are for atoms at rest. Velocities are for the γ ray of 37.13 keV. The coupling is eQVzz, for the ground level's tabulated quadrupole moment Q of −543 mb (Stone, IAEA, INDC(NDS)-0833, 2021).", "The isomer shift is against InSb, from the density at the nucleus by a straight line that is fitted to the measured shifts of 16 sites. In our tests that line put InSb itself at +0.47 mm/s, and not at zero. How well it ranks similar crystals hasn't been tested.", "Spin–orbit coupling is left out, which can move the gradients at and beside Sb. In our tests it moved some heavy elements' by next to nothing, and Bi's in Bi₂Se₃ by over half."], "structure": {"cell": {"a": 6.629, "b": 6.495, "c": 6.603, "beta": 120.17}, "sites": [["Pd", "4e", 0.2222, 0.0073, 0.0026], ["Ge", "4e", 0.155, 0.1402, 0.3234], ["Sb", "4e", 0.3376, 0.6257, 0.1862]], "relaxed_in": "r²SCAN", "starting_structure": "a calculated one from the Alexandria database"}, "values": {"sites": {"Sb": {"isomer_shift_mm_per_s": -0.73, "quadrupole_coupling_mm_per_s": -3.34, "Vzz_1e21_V_per_m2": 7.61, "asymmetry": 0.13, "Vzz_axis": "along a"}}}, "ground_state": {"method": "r²SCAN", "program": "dft", "energy_above_hull_meV_per_atom": 34, "magnetic_order": "none"}, "notes_on_the_results": {"notes": ["By Löwdin's projections, Sb's valence shell holds 1.66 s and 3.23 p electrons, of which the p orbital along the axis of Vzz holds 1.05 electrons, and the two across it 1.09 each on average. These counts move charge from anions to cations, so they compare only between sites with like neighbours, and to about 0.03 electron. In our tests an imbalance of under 0.2 electron followed the gradient poorly. In a few test crystals an s electron was worth about −19 mm/s of shift, and a p electron +1."]}, "run_times": {"this_property": ["r²SCAN single point with electric field gradients, 2 runs (12 atoms): 13 s (420 k-points) and 26 s (768 k-points) on 16 vCPUs (AMD EPYC).", "r²SCAN single point (12 atoms, 420 k-points): 31 s on 16 vCPUs (AMD EPYC).", "Together these used 19 vCPU-minutes."]}}